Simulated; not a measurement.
{"formula": "V3Mn2Ni", "space_group": "P4/mmm", "property": "relaxed structure and formation energy", "method": {"name": "r²SCAN", "program": "dft", "known_error": "On magnetic metals in our tests, it missed measured formation enthalpies by 0.08 eV per atom and volumes by 2% on average. Its competing phases and elements may have used any of our builds. Put on one zero, their energies agreed within 0.13 meV per atom in nine of ten, but about one magnetic run in fifty ended in another state."}, "notes": ["A learned potential took the relaxation's first steps, and DFT finished it. No distortion of lower symmetry was looked for, except any that an order of spins or orbitals brings, so the crystal may be unstable against one.", "The hull is built from a list of measured and predicted phases of these elements, in the same method. Most of those were relaxed by a learned potential and then loosely by DFT, which in a few left the potential's cell as it was.", "In our tests the cohesive energies of 22 transition metals missed by 0.4 eV per atom on average, and a compound carries its elements' errors in proportion.", "The states at the Fermi level are averaged over about 0.1 eV.", "A label such as V1 counts that element's sites, in the structure's order.", "The formation energy is relative to bcc V, antiferromagnetic δ-Mn (lower in r²SCAN than its usual form) and ferromagnetic fcc Ni.", "Our list of phases has no other structure of this formula, so none was compared.", "r²SCAN can give a metal moments that are too large, or that the real one lacks, and can choose the wrong order.", "r²SCAN's large moments on V made several metals' volumes over 5% too large in our tests."], "structure": {"cell": {"a": 2.965, "c": 8.735}, "sites": [["V", "1a", 0, 0, 0], ["V", "2g", 0, 0, 0.3354], ["Mn", "2h", 0.5, 0.5, 0.1689], ["Ni", "1d", 0.5, 0.5, 0.5]], "relaxed_in": "r²SCAN", "before_relaxation": {"source": "a calculated one from the Alexandria database", "space_group": "P4/mmm", "cell": {"a": 2.899, "c": 8.581}, "sites": [["V", "1a", 0, 0, 0], ["V", "2g", 0, 0, 0.3277], ["Mn", "2h", 0.5, 0.5, 0.1681], ["Ni", "1d", 0.5, 0.5, 0.5]]}}, "values": {"formation_energy_eV_per_atom": -0.129, "energy_above_hull_meV_per_atom": 88, "cohesive_energy_eV_per_atom": 4.32, "band_gap_eV": 0.0, "states_at_fermi_level_per_eV_per_atom": 0.88, "unenhanced_sommerfeld_coefficient_mJ_per_K2_per_mol_of_atoms": 2.07, "density_g_per_cm3": 6.95, "volume_Å3_per_atom": 12.8, "magnetic_order": "ferrimagnetic", "kind_of_order_is_decided_in_this_method": true, "net_moment_μB_per_formula_unit": 1.82, "dimensions_of_bonding": 3, "is_polar": false, "nearest_neighbours_Å": {"V–Ni": 2.54, "V–Mn": 2.55}, "neighbours": {"V1": "8 Mn at 2.56 Å and 6 V (2 at 2.93 and 4 at 2.96 Å)", "V2": "4 Ni at 2.54 Å, 4 Mn at 2.55 Å and 6 V (1 at 2.88, 1 at 2.93 and 4 at 2.96 Å)", "Mn": "8 V (4 at 2.55 and 4 at 2.56 Å), 1 Ni at 2.89 Å and 5 Mn (1 at 2.95 and 4 at 2.96 Å)", "Ni": "8 V at 2.54 Å, 2 Mn at 2.89 Å and 4 Ni at 2.96 Å"}, "lowest_mixture_of_other_formulas": [{"formula": "VMn", "space_group": "Pm-3m", "share_of_atoms": 0.6, "formation_energy_eV_per_atom": -0.224, "structure_is_from": "the Materials Project"}, {"formula": "V3Ni2", "space_group": "P2/m", "share_of_atoms": 0.333, "formation_energy_eV_per_atom": -0.192, "structure_is_from": "the Materials Project"}, {"formula": "MnNi", "space_group": "Pm-3m", "share_of_atoms": 0.067, "formation_energy_eV_per_atom": -0.292, "structure_is_from": "the Materials Project"}], "energy_above_that_mixture_meV_per_atom": 88}, "run_times": {"relaxation_and_ground_state": ["The learned potential PET-OMat, first guess at the structure, which DFT may not use (6 atoms): 10 s on 4 vCPUs (AMD EPYC).", "r²SCAN single point, 6 runs (spin-polarised): from 22 s (6 atoms, 128 k-points) to 5.1 min (6 atoms, 800 k-points, light settings) on 4 vCPUs (Intel Xeon), summing to 19 min.", "r²SCAN single point, 13 runs (12 atoms, spin-polarised, light settings): from 21 s to 2.8 min (both of those: 400 k-points) on 16 vCPUs, summing to 14 min.", "r²SCAN relaxation, 3 runs (6 atoms): from 14 s (486 k-points, 7 steps) to 38 s (486 k-points, spin-polarised, 5 steps) on 4 vCPUs (Intel Xeon), summing to 85 s.", "r²SCAN relaxation, 4 runs: from 9 s (6 atoms, 1,152 k-points, spin-polarised, 7 steps) to 31 s (12 atoms, 294 k-points, spin-polarised, 8 steps) on 16 vCPUs, summing to 80 s.", "r²SCAN single point, 59 runs: from 8 s (6 atoms, 588 k-points, light settings) to 68 s (12 atoms, 294 k-points, spin-polarised, light settings) on 4 vCPUs (Intel Xeon), summing to 28 min.", "r²SCAN single point, 9 runs (12 atoms, spin-polarised): from 9 s to 30 s (both of those: 400 k-points, light settings) on 16 vCPUs, summing to 2.5 min.", "r²SCAN relaxation, 5 runs (spin-polarised): from 47 s (12 atoms, 243 k-points, 6 steps) to 6.5 min (12 atoms, 270 k-points, 9 steps) on 16 vCPUs, summing to 17 min.", "r²SCAN single point with band energies (6 atoms, 1,152 k-points, bands at 256 k-points, spin-polarised): 8 s on 16 vCPUs (AMD EPYC).", "Together these used 12 vCPU-hours."]}}